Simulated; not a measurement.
{"formula": "BiRhTiO6", "space_group": "P312", "property": "magnetic ground state among collinear orders", "method": {"name": "r²SCAN", "program": "dft", "known_error": "On oxides and halides that come out as metals without a U in our tests, it told rightly whether a magnet has a net moment or is an antiferromagnet in 25 of 44, and gave moments to 32 of 38 that have no magnetic order. Its competing phases and elements may have used any of our builds. Put on one zero, their energies agreed within 0.13 meV per atom in nine of ten, but about one magnetic run in fifty ended in another state."}, "notes": ["The values leave out spin–orbit coupling."], "structure": {"cell": {"a": 5.068, "c": 4.763}, "sites": [["Bi", "1a", 0, 0, 0], ["Rh", "1d", "1/3", "2/3", 0.5], ["Ti", "1f", "2/3", "1/3", 0.5], ["O", "6l", 0.3571, 0.0052, 0.73]], "relaxed_in": "r²SCAN", "starting_structure": "a calculated one from the Alexandria database"}, "values": {"magnetic_order": "none", "kind_of_order_is_decided_in_this_method": true, "net_moment_μB_per_formula_unit": 0.0}, "ground_state": {"method": "r²SCAN", "program": "dft", "energy_above_hull_meV_per_atom": 82}, "notes_on_the_results": {"notes": ["No lower state came from starting with parallel or opposed spins."]}}